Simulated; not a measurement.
{"formula": "RhSe2", "space_group": "Pa-3", "property": "surface energy and work function", "of": {"face": "(1 0 0)", "termination": "Se, with Rh at 0.74 Å beneath it as cut"}, "method": {"name": "r²SCAN on a slab", "program": "dft", "known_error": "In our r²SCAN tests, work functions were 0.2 eV too low on average and up to 0.7 (37 faces of 16 crystals), and five elements' mean surface energies within 21% of measurement; compounds' are untested."}, "notes": ["The surface stress is rough: in our test on one face of a metal, it went from 0.8 to 1.9 N/m with the mesh and the thickness.", "The cut breaks 10.9 Rh–Se (2.51 Å) bonds per nm², for the two new faces together.", "The slab is bare and stoichiometric. A learned potential (PET-OMat) chose its cut and starting positions, from which r²SCAN relaxed it. A reconstruction may have been missed, and no other thickness was tried.", "The remaining notes are on the crystal's structure and ground state.", "A real form can lie above another if it is made at high pressure or temperature. DFT can also misrank two forms, as r²SCAN puts rutile above anatase, and hcp Co above bcc."], "caution": "The crystal's structure or ground state is in some doubt; see the notes after the results.", "values": {"surface_energy_J_per_m2": 0.43, "work_function_eV": 4.8, "tensile_surface_stress_averaged_over_directions_N_per_m": 2.6, "outer_atoms_move_out_from_slab_middle_A": {"Se": 0.01}}, "structure": {"cell": {"a": 6.049}, "sites": [["Rh", "4a", 0, 0, 0], ["Se", "8c", 0.3778, 0.3778, 0.3778]], "relaxed_in": "r²SCAN", "starting_structure": "a calculated one from the Materials Project", "slab": {"atoms": 24, "thickness_A": 12.1, "surface_cell": {"a": 6.05, "b": 6.05, "gamma": 90.0}}}, "ground_state": {"method": "r²SCAN", "program": "dft", "energy_above_hull_meV_per_atom": 62, "magnetic_order": "none"}, "notes_on_the_results": {"notes": ["The remaining notes are on the crystal's structure and ground state.", "The crystal lies 62 meV per atom above another structure of this formula, one from the Materials Project in space group Pnma."]}, "run_times": {"this_property": ["The learned potential PET-OMat, first guess at the structure, which DFT may not use (12 atoms): 10 s on 4 vCPUs (AMD EPYC).", "The learned potential PET-OMat, screening and relaxations of candidate slabs, 3 runs (at most 112 atoms): from 93 s (1 face) to 2.6 min (8 faces) on 16 vCPUs (AMD EPYC), summing to 5.8 min.", "r²SCAN relaxation in a fixed cell (24 atoms, 36 k-points, cell with vacuum, 6 steps): 91 s on 4 vCPUs (Intel Xeon 6975P-C).", "r²SCAN relaxation in a fixed cell (36 atoms, 30 k-points, cell with vacuum, 7 steps): 6 s on one H100 GPU.", "r²SCAN relaxation in a fixed cell (36 atoms, 25 k-points, cell with vacuum, 6 steps): 17 s on 16 vCPUs (AMD EPYC).", "r²SCAN single point, 4 runs: from 56 s (12 atoms, 1,008 k-points) to 4.3 min (24 atoms, 81 k-points, cell with vacuum) on 4 vCPUs, summing to 9.1 min.", "r²SCAN single point, 2 runs: 18 s (36 atoms, 49 k-points, cell with vacuum) and 46 s (12 atoms, 931 k-points) on 16 vCPUs (AMD EPYC).", "Together these used 2.6 vCPU-hours and 6 s of an H100.", "These runs were for 3 cuts of its faces together."]}}